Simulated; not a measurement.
{"material": "amorphous SiO₂/largely crystalline HfO₂ with an oxide layer of 75% Rb and 25% Ta", "family": "dipole layers between amorphous silica and largely crystalline hafnia", "design": {"dopant": "Ta", "codopant": "Rb", "share": 75}, "added_cations_1e14_per_cm2": {"Rb": 5.44, "Ta": 1.81}, "method": "Learned potentials made this structure. NEP89 quenched the two films, and PET-MAD relaxed them, and then, with every mass set to 25 u, melted the middle of the stack at 5000 K, held it at 3200 K for 4.5 ps, cooled it to 1400 K in 9 ps and then to 100 K, and relaxed it. r²SCAN at 500 eV (PAW, Γ point, dipole correction) then relaxed it for up to 12 steps, towards 0.12 eV/Å. Atoms tagged 0 stayed where the potentials put them, and those tagged 2 moved as one body. The undoped stacks' and crystalline oxides' values were calculated beforehand in the DFT code, with the same PAW files. A threshold shift is the vacuum step of a blank, which is the same stack with a layer of HfO₂, less this stack's.", "check_against_measurements": "This method missed its check: for six elements, differences between mean shifts were 0.32 V off, where 0.25 was allowed and predicting no change gives 0.44. That supports a large change's direction, and not its size. The other quantities are unchecked. No measured shift was compared for Rb.", "limits": "There is no silicon channel, gate metal or fixed charge, and the layer was put at the interface by hand. The potentials have no explicit long-range electrostatics. PET-MAD's energies favour large dipoles more than r²SCAN's do, so it probably exaggerates differences between layers. The slab's free faces can set its gap. The melt's height is fixed by an assumed volume for each oxide, which the added thickness mostly repeats.", "note": "This is one small glass. Its step scatters from glass to glass by 0.6 to 1.2 V, depending on the layer, so only the mean of many is a prediction. A state's shares are as the DFT code divides it among the atoms, and another division would give other shares.", "zero_of_the_shifts": "The blank only adds HfO₂ to HfO₂, which should shift nothing, yet its vacuum step lies 0.26 ± 0.05 V from that of the stack with no layer, for an unknown cause. So the zero of these shifts is unsure by about that much, and those from the blank were mostly more negative than the measured ones.", "threshold_shift_of_all_cells_V": {"mean": -1.514, "standard_error": 0.102, "cells": 122, "mean_from_the_stack_with_no_layer": -1.242}, "r2SCAN": {"vacuum_step_hafnia_less_silica_eV": 1.355, "slab_gap_eV": 2.816, "highest_filled_state_shares": {"O": 0.95, "Si": 0.0, "Hf": 0.05, "Rb": 0.0, "Ta": 0.0}, "lowest_empty_state_shares": {"O": 0.67, "Si": 0.25, "Hf": 0.0, "Rb": 0.06, "Ta": 0.01}, "threshold_shift_V": -2.743, "largest_force_left_eV_per_angstrom": 0.098, "dopants": {"Rb": {"effective_coordination_number": 6.5, "oxygen_bond_angstrom": 2.96, "share_of_its_oxygens_on_Si": 0.53, "share_of_its_oxygens_on_Hf": 0.44}, "Ta": {"effective_coordination_number": 4.04, "oxygen_bond_angstrom": 1.872, "share_of_its_oxygens_on_Si": 0.25, "share_of_its_oxygens_on_Hf": 0.38}}, "Si_O_Si_bridges": 47, "oxygens_on_one_Si": 3, "O_O_bonds": 0}, "structure_from_the_learned_potentials": {"cell_angstrom": [10.5, 10.5, 29.0], "elements": "O O O Si O O Si Si O O O O O O Si O O Si Si O O O Si O O Si Si Si Si O O O Si Si O O O O O O O O O Si O Si O O O O O O Si Si Si O Si O Si O Si O O Si O Si Si O O O O O O O Hf O O O Hf O O O Hf O O O O Hf Hf Hf O Hf Hf Hf O Hf Hf O Hf O Hf Hf O O O Hf Hf O O O O O Hf O O O Hf O O O Hf Hf O Hf O Hf Hf O O O O O O O O O Hf O O O O O O O Rb Rb Rb Rb O Rb O O O O Rb O O Ta O Ta", "tags": "0010101110110011100001100000111101010111100011001100110001111111000011002121222112111212221121211121112122122111121222122221211111122211222212121111111111111111", "positions_angstrom": [[1.993, 1.491, 8.617], [4.124, 2.274, 7.22], [2.672, 7.802, 11.833], [9.264, 4.665, 5.696], [8.909, 9.127, 9.931], [5.684, 2.677, 5.189], [5.172, 9.916, 9.232], [3.561, 3.618, 11.051], [7.989, 1.04, 9.802], [8.797, 4.752, 7.25], [7.587, 7.644, 11.81], [0.798, 5.656, 9.408], [2.145, 7.383, 7.68], [10.11, 0.345, 8.372], [6.224, 4.926, 10.523], [0.452, 8.813, 12.698], [3.493, 3.469, 9.465], [0.971, 0.713, 7.61], [4.201, 2.12, 5.614], [4.209, 0.537, 5.252], [8.827, 8.846, 5.705], [3.236, 2.317, 11.943], [8.669, 10.409, 8.929], [0.707, 1.694, 6.327], [6.186, 9.282, 5.685], [2.077, 8.446, 6.448], [9.853, 7.606, 6.015], [4.667, 9.713, 6.073], [4.148, 1.169, 12.718], [3.895, 9.214, 9.98], [7.668, 4.825, 11.299], [6.578, 4.559, 8.97], [0.854, 7.152, 8.645], [8.675, 3.577, 11.021], [7.365, 2.613, 7.319], [5.12, 3.982, 11.278], [4.688, 10.034, 7.662], [6.384, 8.886, 9.671], [2.307, 4.604, 11.409], [0.883, 8.147, 9.974], [3.371, 10.317, 12.239], [10.065, 7.369, 7.642], [2.804, 2.816, 5.041], [7.881, 3.848, 8.237], [5.558, 0.812, 9.999], [6.867, 1.106, 11.118], [1.689, 9.894, 7.052], [1.978, 3.761, 7.318], [0.463, 6.361, 11.904], [5.617, 6.378, 10.821], [3.549, 8.567, 5.772], [7.71, 10.076, 7.709], [3.804, 8.916, 11.564], [0.826, 5.097, 10.949], [2.926, 2.761, 8.187], [8.186, 3.61, 5.023], [1.425, 3.113, 5.933], [5.137, 8.429, 12.332], [7.558, 8.912, 10.815], [7.382, 10.186, 11.805], [6.086, 7.1, 12.226], [7.939, 2.345, 11.767], [5.713, 1.41, 12.39], [1.081, 7.827, 11.575], [9.304, 6.249, 5.279], [7.235, 2.443, 5.697], [7.643, 9.903, 6.098], [7.726, 0.898, 5.406], [8.878, 3.415, 9.424], [10.239, 3.938, 11.449], [0.268, 4.088, 5.362], [0.856, 7.983, 5.464], [8.32, 4.953, 23.925], [5.282, 1.281, 16.474], [1.775, 3.2, 23.549], [2.043, 5.048, 19.047], [8.317, 1.453, 23.92], [0.304, 10.201, 22.164], [9.69, 8.45, 22.45], [4.374, 1.834, 20.198], [6.671, 5.664, 16.882], [0.302, 3.202, 22.162], [5.2, 8.761, 18.635], [1.591, 8.183, 19.753], [2.094, 7.151, 17.206], [3.027, 10.208, 21.966], [10.255, 8.477, 15.857], [1.776, 10.201, 23.551], [1.776, 6.699, 23.545], [7.027, 6.7, 23.553], [4.479, 6.692, 18.38], [2.971, 3.308, 19.844], [4.442, 8.453, 22.447], [5.395, 1.688, 18.473], [3.07, 8.453, 23.917], [8.249, 10.015, 19.64], [8.002, 8.104, 17.036], [9.462, 8.505, 20.295], [7.023, 3.2, 23.55], [10.347, 0.548, 14.353], [8.578, 6.536, 19.91], [0.621, 8.119, 17.952], [0.627, 1.452, 23.977], [6.977, 5.466, 19.868], [3.07, 4.95, 23.915], [9.69, 1.451, 22.45], [1.112, 10.487, 19.987], [5.879, 8.454, 23.977], [5.552, 3.2, 22.159], [3.863, 10.133, 17.878], [1.688, 1.805, 19.737], [4.063, 3.558, 18.082], [5.726, 4.907, 18.568], [3.029, 6.702, 21.961], [8.556, 9.886, 17.649], [5.555, 6.702, 22.163], [4.437, 1.45, 22.45], [0.629, 4.954, 23.975], [4.267, 4.959, 20.362], [8.278, 10.201, 21.966], [7.025, 10.201, 23.549], [9.688, 4.951, 22.45], [8.32, 8.451, 23.923], [5.731, 6.745, 15.556], [0.629, 8.448, 23.976], [2.622, 5.238, 16.981], [3.029, 6.719, 19.858], [9.749, 5.107, 20.375], [1.121, 4.635, 16.062], [7.158, 8.105, 19.003], [7.645, 7.604, 15.173], [8.277, 6.701, 21.967], [0.304, 6.7, 22.155], [5.878, 4.951, 23.974], [9.726, 0.827, 20.154], [5.812, 8.444, 16.674], [4.441, 4.951, 22.445], [5.876, 1.45, 23.976], [3.023, 3.196, 21.962], [3.069, 1.452, 23.925], [9.409, 6.95, 17.97], [8.274, 3.204, 21.965], [4.293, 8.339, 20.347], [5.556, 10.202, 22.157], [1.434, 2.856, 14.268], [9.648, 5.874, 14.57], [0.491, 0.844, 11.25], [9.836, 3.182, 18.441], [3.906, 1.298, 14.279], [5.763, 3.415, 14.746], [2.377, 9.688, 15.151], [6.694, 3.092, 18.418], [0.794, 10.067, 18.13], [5.973, 6.223, 13.537], [7.331, 0.012, 14.631], [4.109, 5.565, 15.65], [2.396, 1.772, 16.608], [0.635, 9.465, 14.559], [6.306, 0.03, 19.227], [3.527, 0.518, 16.175]]}, "structure_after_r2SCAN": {"cell_angstrom": [10.5, 10.5, 29.0], "elements": "O O O Si O O Si Si O O O O O O Si O O Si Si O O O Si O O Si Si Si Si O O O Si Si O O O O O O O O O Si O Si O O O O O O Si Si Si O Si O Si O Si O O Si O Si Si O O O O O O O Hf O O O Hf O O O Hf O O O O Hf Hf Hf O Hf Hf Hf O Hf Hf O Hf O Hf Hf O O O Hf Hf O O O O O Hf O O O Hf O O O Hf Hf O Hf O Hf Hf O O O O O O O O O Hf O O O O O O O Rb Rb Rb Rb O Rb O O O O Rb O O Ta O Ta", "tags": "0010101110110011100001100000111101010111100011001100110001111111000011002121222112111212221121211121112122122111121222122221211111122211222212121111111111111111", "positions_angstrom": [[1.993, 1.491, 8.617], [4.124, 2.274, 7.22], [2.662, 7.882, 11.822], [9.264, 4.665, 5.696], [8.91, 9.194, 9.941], [5.684, 2.677, 5.189], [5.171, 9.96, 9.235], [3.542, 3.712, 10.977], [7.972, 1.101, 9.765], [8.797, 4.752, 7.25], [7.618, 7.706, 11.772], [0.771, 5.673, 9.394], [2.145, 7.383, 7.68], [10.11, 0.345, 8.372], [6.23, 4.998, 10.507], [0.452, 8.976, 12.614], [3.49, 3.584, 9.391], [0.971, 0.713, 7.61], [4.201, 2.12, 5.614], [4.209, 0.537, 5.252], [8.827, 8.846, 5.705], [3.186, 2.352, 11.737], [8.659, 10.451, 8.93], [0.707, 1.694, 6.327], [6.186, 9.282, 5.685], [2.077, 8.446, 6.448], [9.853, 7.606, 6.015], [4.667, 9.713, 6.073], [4.108, 1.314, 12.64], [3.892, 9.283, 9.99], [7.67, 4.886, 11.277], [6.587, 4.584, 8.958], [0.854, 7.152, 8.645], [8.675, 3.639, 11.015], [7.365, 2.613, 7.319], [5.092, 4.079, 11.242], [4.688, 10.034, 7.662], [6.386, 8.942, 9.666], [2.309, 4.704, 11.37], [0.883, 8.176, 9.938], [3.4, 10.392, 12.268], [10.065, 7.369, 7.642], [2.804, 2.816, 5.041], [7.881, 3.848, 8.237], [5.555, 0.881, 9.933], [6.842, 1.178, 11.088], [1.689, 9.894, 7.052], [1.978, 3.761, 7.318], [0.451, 6.456, 11.89], [5.646, 6.456, 10.806], [3.549, 8.567, 5.772], [7.71, 10.076, 7.709], [3.801, 8.993, 11.58], [0.809, 5.183, 10.958], [2.926, 2.761, 8.187], [8.186, 3.61, 5.023], [1.425, 3.113, 5.933], [5.141, 8.491, 12.32], [7.557, 8.99, 10.819], [7.345, 10.268, 11.784], [6.124, 7.188, 12.212], [7.938, 2.4, 11.734], [5.674, 1.531, 12.299], [1.07, 7.927, 11.56], [9.304, 6.249, 5.279], [7.235, 2.443, 5.697], [7.643, 9.903, 6.098], [7.726, 0.898, 5.406], [8.891, 3.452, 9.42], [10.232, 4.017, 11.44], [0.268, 4.088, 5.362], [0.856, 7.983, 5.464], [8.252, 5.7, 23.691], [5.132, 1.838, 16.32], [1.708, 3.947, 23.315], [1.93, 5.753, 18.878], [8.25, 2.201, 23.687], [0.237, 10.948, 21.93], [9.623, 9.198, 22.216], [4.319, 2.602, 19.974], [6.589, 6.543, 16.752], [0.235, 3.95, 21.928], [5.133, 9.485, 18.45], [1.522, 8.939, 19.607], [1.832, 7.81, 17.096], [2.96, 10.955, 21.732], [10.054, 9.042, 15.72], [1.709, 10.948, 23.317], [1.709, 7.447, 23.311], [6.96, 7.448, 23.319], [4.348, 7.434, 18.14], [2.875, 4.033, 19.642], [4.375, 9.2, 22.214], [5.306, 2.424, 18.253], [3.003, 9.2, 23.683], [8.183, 10.732, 19.411], [7.859, 8.746, 16.803], [9.424, 9.206, 19.991], [6.956, 3.948, 23.316], [10.361, 0.91, 13.994], [8.429, 7.23, 19.699], [0.403, 8.807, 17.911], [0.56, 2.199, 23.743], [6.864, 6.113, 19.668], [3.003, 5.698, 23.682], [9.623, 2.198, 22.216], [1.054, 11.211, 19.771], [5.812, 9.202, 23.744], [5.485, 3.947, 21.926], [3.686, 10.821, 17.853], [1.618, 2.528, 19.49], [3.924, 4.291, 17.833], [5.578, 5.654, 18.378], [2.962, 7.45, 21.728], [8.48, 10.517, 17.424], [5.488, 7.45, 21.929], [4.37, 2.198, 22.216], [0.562, 5.701, 23.741], [4.196, 5.704, 20.112], [8.211, 10.949, 21.732], [6.958, 10.948, 23.316], [9.621, 5.699, 22.216], [8.253, 9.198, 23.689], [5.582, 7.453, 15.38], [0.562, 9.196, 23.742], [2.46, 5.934, 16.812], [2.928, 7.459, 19.647], [9.673, 5.868, 20.133], [1.017, 5.238, 15.859], [7.054, 8.823, 18.812], [7.437, 8.35, 14.903], [8.21, 7.448, 21.733], [0.237, 7.448, 21.922], [5.811, 5.698, 23.74], [9.651, 1.545, 19.897], [5.64, 9.194, 16.457], [4.374, 5.698, 22.212], [5.809, 2.198, 23.742], [2.956, 3.944, 21.728], [3.002, 2.2, 23.691], [9.223, 7.573, 17.752], [8.207, 3.952, 21.732], [4.23, 9.039, 20.131], [5.489, 10.949, 21.923], [1.305, 3.323, 14.144], [9.317, 6.333, 14.603], [0.471, 0.996, 11.212], [9.741, 3.912, 18.308], [3.804, 1.647, 14.146], [5.351, 3.991, 14.758], [2.276, 10.124, 15.106], [6.56, 3.858, 18.027], [0.696, 10.745, 17.923], [6.059, 6.374, 13.556], [7.381, 0.782, 14.626], [3.944, 6.305, 15.482], [2.284, 2.345, 16.397], [0.581, 9.835, 14.424], [6.255, 0.786, 18.968], [3.383, 1.026, 16.093]]}, "run_times": ["melt and quench of 2 cells with the learned potential PET-MAD, 64 runs (160 atoms): 2,483 to 6,581 s each on 4 vCPUs (AMD EPYC, Intel Xeon).", "r²SCAN relaxation, 122 runs (160 atoms): 119 to 1,539 s each on 16 vCPUs (AMD EPYC, Intel Xeon).", "HSE06 single point, 3 runs (160 atoms): 380 to 467 s each on 16 vCPUs (AMD EPYC)."]}